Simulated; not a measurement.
{"formula": "C9H3BCl4F2N2", "space_group": "P-1", "property": "band gap", "method": {"name": "HSE06, without phonons or spin–orbit coupling, but for the values that name the coupling", "program": "dft", "known_error": ""}, "notes": ["Coordinates of k are in the reciprocal axes of the conventional cell."], "values": {"band_gap_eV": 2.0, "gap_type": "indirect", "valence_top_at": "zone-boundary point k = (0.5, 0.5, 0.5)", "conduction_bottom_at": "zone-boundary point k = (0.5, 0, −0.5)", "least_direct_gap_eV": 2.04, "least_direct_gap_at": "zone-boundary point k = (0.5, 0.5, 0.5)", "band_gap_with_spin_orbit_eV": 2.0}, "structure": {"cell": {"a": 7.558, "b": 8.135, "c": 11.067, "alpha": 68.74, "beta": 87.48, "gamma": 63.17}, "sites": [["C", "2i", 0.0251, 0.2131, 0.1805], ["C", "2i", 0.1105, 0.8437, 0.7508], ["C", "2i", 0.1121, 0.1809, 0.071], ["C", "2i", 0.1773, 0.8003, 0.6417], ["C", "2i", 0.1903, 0.6807, 0.4897], ["C", "2i", 0.2239, 0.3511, 0.1389], ["C", "2i", 0.238, 0.2671, 0.0453], ["C", "2i", 0.3124, 0.8431, 0.5607], ["C", "2i", 0.3189, 0.768, 0.4659], ["H", "2i", 0.0859, 0.1036, 0.0185], ["H", "2i", 0.1576, 0.6077, 0.436], ["H", "2i", 0.3918, 0.9197, 0.5712], ["B", "2i", 0.0456, 0.3756, 0.3434], ["N", "2i", 0.0969, 0.3177, 0.2209], ["N", "2i", 0.1055, 0.7006, 0.5958], ["Cl", "2i", 0.1941, 0.9744, 0.8006], ["Cl", "2i", 0.3414, 0.4807, 0.1479], ["Cl", "2i", 0.3862, 0.2726, 0.9254], ["Cl", "2i", 0.4582, 0.778, 0.3401], ["F", "2i", 0.04, 0.4198, 0.6947], ["F", "2i", 0.2184, 0.2832, 0.4317]], "relaxed_in": "r²SCAN+rVV10", "starting_structure": "a measured one from the Crystallography Open Database"}, "ground_state": {"method": "r²SCAN+rVV10", "program": "dft", "energy_above_hull_meV_per_atom": 209, "band_gap_eV": 1.5, "magnetic_order": "none"}, "notes_on_the_results": {"notes": ["Spin–orbit coupling doesn't change the gap in r²SCAN on this structure, and so is taken not to change HSE06's."]}, "run_times": {"this_property": ["HSE06 single point with band energies (42 atoms, 24 k-points, bands at 5 k-points): 57 s on 32 vCPUs (Intel Xeon).", "r²SCAN single point, 2 runs (42 atoms): 4 s (18 k-points) and 12 s (80 k-points) on 16 vCPUs (AMD EPYC).", "r²SCAN single point with band energies, 2 runs (42 atoms, 18 k-points): 17 s (bands at 62 k-points) and 47 s (bands at 94 k-points) on 16 vCPUs.", "r²SCAN+SOC single point with band energies (42 atoms, 18 k-points, with a search for the band edges over many further k-points): 45 s on 16 vCPUs (Intel Xeon).", "Together these used 64 vCPU-minutes.", "Of these, the runs added for a study of the band edges with spin–orbit coupling (methods run: r²SCAN, r²SCAN+SOC) used 33 vCPU-minutes.", "A calculation may also rest on runs that weren't added for it."]}}